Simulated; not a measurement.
{"formula": "BiMnO3", "space_group": "C2/c", "property": "vacancy", "of": {"defect": "Mn vacancy", "charge": 0}, "method": {"name": "r²SCAN+U (U = 1.7 eV on Mn) supercell, relaxed in a fixed cell", "program": "dft", "known_error": ""}, "notes": ["Only the neutral defect was calculated, though in a crystal with a gap a charged one may cost less.", "An element's sites are numbered in the order in which the structure lists them.", "The values leave out spin–orbit coupling.", "The remaining notes are on the crystal's structure and ground state.", "In our tests on oxides, the gap in r²SCAN with a U missed measured ones by 0.5 eV on average, and was about as often too wide as too narrow.", "r²SCAN+U can choose the wrong magnetic order, or give one to a crystal that really has none."], "values": {"formation_energy_with_its_atom_put_in_its_element_eV": null, "element_as": null, "change_of_net_moment_muB": null}, "structure": {"cell": {"a": 9.582, "b": 5.634, "c": 9.891, "beta": 110.74}, "sites": [["Bi", "8f", 0.1366, 0.2163, 0.626], ["Mn", "4c", 0.25, 0.25, 0], ["Mn", "4e", 0, 0.2131, 0.25], ["O", "8f", 0.0981, 0.173, 0.0813], ["O", "8f", 0.1465, 0.4323, 0.3685], ["O", "8f", 0.147, 0.0455, 0.8358]], "relaxed_in": "r²SCAN+U (U = 1.7 eV on Mn)", "starting_structure": "a calculated one from the Materials Project"}, "ground_state": {"method": "r²SCAN+U", "program": "dft", "energy_above_hull_meV_per_atom": 23, "magnetic_order": "ferromagnetic"}, "notes_on_the_results": {"notes": ["Its energy isn't settled. With the atom put back, the supercell doesn't return to the crystal's state, but stays 0.25 eV above it. In a supercell of 80 atoms that repeats every 11.1 Å, the calculation gave 4.15 eV for the vacancy on Mn2, against Mn's fitted energy. Relaxed again without the vacancy, the supercell stays 0.25 eV above the undistorted crystal, so the vacancy is set against the undistorted one, with only 0.05 eV taken off for that. The cell's net moment changed by −7.00 μB. A lone vacancy's energy in this crystal may be very different, so nothing here counts as a value. A learned potential (PET-OMat) gave DFT its first guess. Four further starting structures for DFT, on one of the sites, had a new bond between two of the vacancy's anions, or one anion moved into the empty site. Those gave no clearly lower form."]}, "run_times": {"this_property": ["The learned potential PET-OMat, relaxations of a supercell with a vacancy (79 atoms, 2 defect positions): 1.7 min on 16 vCPUs (AMD EPYC).", "r²SCAN+U relaxation in a fixed cell, 20 runs (2×2×2 k-mesh, spin-polarised): from 1.9 min (79 atoms, 6 steps) to 15 min (79 atoms, 23 steps) on 16 vCPUs (Intel Xeon), summing to 2.0 h.", "r²SCAN+U single point (20 atoms, 32 k-points, spin-polarised): 14 s on 4 vCPUs (AMD EPYC 9R45).", "r²SCAN+U single point (20 atoms, 192 k-points, spin-polarised): 14 s on 16 vCPUs (AMD EPYC).", "r²SCAN+U single point, 4 runs (48 k-points, spin-polarised): from 3.8 min (80 atoms) to 7.7 min (79 atoms) on 16 vCPUs, summing to 26 min.", "Together these used 40 vCPU-hours.", "Its runs, timed or not, include those on the perfect crystal, but not any shared ones behind its element's energy."]}}